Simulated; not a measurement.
{"formula": "Na2LiVCl6", "space_group": "R3", "property": "magnetocrystalline anisotropy and orbital moments", "method": {"name": "r²SCAN with spin–orbit coupling, in the projected form, by second variation", "program": "dft", "known_error": "Our tests hardly cover such a crystal, and so don't give its error. r²SCAN has no unique form for spins that can tilt. On 60 random magnets with small cells, in the DFT code but with older PAW data and coarser k-meshes, the spin–orbit part in its multicollinear form, which we trust less, differed from the projected form's by a median of 21%, and had the other sign for 6. In the projected form, second variation came within 10% of self-consistent runs for 56 of the 58 of those that had both."}, "notes": ["These values belong to the calculated collinear order, which may well not be the real one, and another order would have others.", "The anisotropy is for 0 K, and includes the dipolar energy. We haven't tested the orbital moments against measurements.", "The remaining notes are on the crystal's structure and ground state.", "In our tests on five chlorides and bromides, the gap in r²SCAN with a U was up to 1.5 eV too narrow.", "r²SCAN+U can choose the wrong magnetic order, or give one to a crystal that really has none."], "caution": "Some of these results are doubtful; see the notes after them.", "structure": {"cell": {"a": 6.664, "c": 17.198}, "sites": [["Na", "3a", 0, 0, 0], ["Na", "3a", 0, 0, 0.4911], ["Li", "3a", 0, 0, 0.2124], ["V", "3a", 0, 0, 0.6993], ["Cl", "9b", 0.0122, 0.398, 0.4428], ["Cl", "9b", 0.0657, 0.7103, 0.2817]], "relaxed_in": "r²SCAN+U (U = 1 eV on V)", "starting_structure": "a calculated one from the Alexandria database"}, "values": {"anisotropy_constant_MJ_per_m3": -0.12, "anisotropy_energy_meV_per_magnetic_atom": -0.17, "easy_plane_at_right_angles_to": "c", "direction_is_clear_of_the_known_error": null, "spin_magnetisation_T": 0.11, "orbital_moments_μB": {"spins along c": {"V": -0.02}, "spins along a": {"V": -0.036}}}, "ground_state": {"method": "r²SCAN+U", "program": "dft", "energy_above_hull_meV_per_atom": 21, "magnetic_order": "ferromagnetic", "kind_of_order_is_decided_in_this_method": false}, "notes_on_the_results": {"notes": ["These values may be far off, even in sign, since it is an insulator whose V has 2 of one spin's d orbitals, and none of the other's, over 80% full.", "Spin–orbit coupling is added to the collinear state by second variation. In r²SCAN the spin moments within atomic spheres are V 1.74 μB. This calculation leaves out the U, so its moments and gap differ from the ground state's. Without spin–orbit coupling, and on a rough k-mesh, the gap is about 0.9 eV.", "The spins come out lying in the plane at right angles to c. Along c they cost 0.165 meV per magnetic atom more, so K = −0.120 MJ/m³. In our tests on insulators semilocal functionals have missed by as much as this K, so which direction is easiest is in some doubt.", "In meV per magnetic atom, the energy along a less that along c is made of −0.165 from spin–orbit coupling in second variation and −0.001 from the dipolar fields between the atoms (without a sample's shape). Half the change in each element's spin–orbit energy is Na +0.000, Li +0.000, V −0.129, Cl −0.034. That splits what two elements cause together equally between them, and would add up to the first part if second order were exact.", "Orbital moments are means over a site's atoms, projected on orthogonalised (Löwdin) atomic orbitals, in second variation, and positive where parallel to the atom's spin.", "The anisotropy field 2|K|/M would be 2.85 T, but no field, magnetic hardness or energy product is given as a value where μ₀M is under 0.2 T.", "The dipolar part is summed over the spin density of the run without spin–orbit coupling. It leaves out each atom's field on itself, taking an atom to be all the points that lie nearest to it. With touching spheres as the atoms, it would be −0.002 meV per magnetic atom, in place of −0.001.", "In its projected form, r²SCAN sees the spin density only along the direction that is being tested, so a tilt of the spins away from that direction has no exchange field.", "The finest k-mesh has 512 points, with a smearing of 0.05 eV. The directions are compared by their free energies at that smearing. The PAW data and the cutoff, of 429 eV, are the defaults of the DFT code.", "The remaining notes are on the crystal's structure and ground state.", "The magnetic order is undecided, since the lowest states are too close to rank with confidence.", "The gap depends on the order: in r²SCAN+U and on the same k-points, another state, with opposed spins and no net moment, has a gap that is 0.11 eV wider."]}, "run_times": {"this_property": ["r²SCAN single point, 2 runs (10 atoms, spin-polarised): 10 s (4×4×4 k-mesh) and 14 s (50 k-points) on 4 vCPUs (Intel Xeon).", "NumPy and SciPy, dipolar sum over the spin density: 6 s on 4 vCPUs (Intel Xeon).", "r²SCAN single point with force-theorem magnetic anisotropy, continued from the converged state (10 atoms, 4×4×4 k-mesh, 8×8×8 k-mesh for the non-self-consistent bands, spin-polarised): 90 s on 4 vCPUs (Intel Xeon).", "Together these used 8.0 vCPU-minutes."]}}